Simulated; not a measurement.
{"formula": "Na3SmEr2Te6", "space_group": "C2/m", "property": "band gap", "method": {"name": "HSE06, without phonons or spin–orbit coupling, but for the values that name the coupling", "program": "our DFT code", "known_error": "In our tests on six semiconductors with 4f electrons in the core, HSE06's gap was narrower than the measured one, mostly an edge of absorption, by 0.35 eV on average and by up to 0.6."}, "notes": ["HSE06's band edges were sought on its k-mesh, at points where the ground state's bands lie at or near their edges, and where its own levels pointed to a narrower gap. So a place that symmetry doesn't fix is usually taken from those bands, and is only rough.", "Real 4f levels can lie within the gap, and absorb light below it.", "Coordinates of k are in the reciprocal axes of the conventional cell.", "The remaining notes are on the crystal's structure and ground state.", "Sm and Er are calculated as trivalent, with their 4f electrons held in the core, so those moments and levels are left out. Their PAW files are pslibrary's, regenerated with an added f projector that was set by agreement with VASP.", "Sm's empty 4f level may really lie below the conduction band, and narrow the gap.", "The ground state's values with spin–orbit coupling are our DFT code's without it, plus the changes that VASP finds in r²SCAN, since our DFT code can't add it with our PAW files that hold 4f electrons in the core."], "caution": "The crystal's structure or ground state is in some doubt; see the notes after the results.", "values": {"band_gap_eV": 1.77, "gap_type": "indirect", "valence_top_at": "Γ", "conduction_bottom_at": "zone-boundary point k = (0.5, 0.5, −0.5)", "least_direct_gap_eV": 2.44, "least_direct_gap_at": "near k = (0, 0.8, 0.01)", "band_gap_with_spin_orbit_eV": 1.46, "least_direct_gap_with_spin_orbit_eV": 2.3}, "structure": {"cell": {"a": 7.607, "b": 13.178, "c": 7.846, "beta": 108.86}, "sites": [["Na", "2a", 0, 0, 0], ["Na", "4g", 0, 0.3358, 0], ["Sm", "2d", 0, 0.5, 0.5], ["Er", "4h", 0, 0.167, 0.5], ["Te", "4i", 0.2381, 0, 0.7352], ["Te", "8j", 0.2486, 0.33, 0.7355]], "relaxed_in": "r²SCAN+rVV10", "starting_structure": "a calculated one from the Alexandria database"}, "ground_state": {"method": "r²SCAN+rVV10", "program": "our DFT code", "energy_above_hull_meV_per_atom": 2, "band_gap_eV": 1.44, "band_gap_with_spin_orbit_eV": 1.13, "magnetic_order_without_4f_moments": "none"}, "notes_on_the_results": {"notes": ["The gap with spin–orbit coupling is HSE06's, less the 0.31 eV that the coupling takes from the gap in VASP's r²SCAN on this structure. That is only an estimate, and may be too wide, since VASP's band edges weren't searched for. The least direct gap with it is estimated in the same way. The coupling can't be added in our DFT code, since our PAW files with 4f electrons in the core are only scalar-relativistic.", "The remaining notes are on the crystal's structure and ground state.", "The ground state's band edges weren't searched for again with spin–orbit coupling, so its gap with that may be too wide."]}, "run_times": {"this_property": ["Our DFT code, HSE06 single point with band energies (12 atoms, 36 k-points, bands at 4 k-points): 3.9 min on 16 vCPUs (Intel Xeon)."]}}